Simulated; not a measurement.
{"formula": "Ba4WN4I2", "space_group": "P2_1", "property": "electric field gradients and quadrupole couplings", "method": {"name": "r²SCAN+rVV10", "program": "dft", "known_error": "In our tests on 74 crystals, 83 quadrupole couplings of various elements lay typically 10% from the measured ones, and within 25% four times in five, though small ones can be far off."}, "notes": ["The gradients are for atoms at rest. Vzz is the tensor's principal value of largest size. A coupling is the size of eQVzz/h, for the isotope's tabulated quadrupole moment Q (Stone, IAEA, INDC(NDS)-0833, 2021). A site's number counts its element's sites in the structure's order.", "Spin–orbit coupling is left out, which can move the gradients at and beside W and I. In our tests it moved some heavy elements' by next to nothing, and Bi's in Bi₂Se₃ by over half.", "We haven't compared a gradient at W with measurement, so the known error doesn't cover it.", "The remaining notes are on the crystal's structure and ground state.", "The gap in r²SCAN+rVV10 is typically 20 to 30% too narrow, by our tests."], "caution": "Some of these results are doubtful; see the notes after them.", "structure": {"cell": {"a": 8.463, "b": 6.317, "c": 11.579, "beta": 97.55}, "sites": [["Ba", "2a", 0.0029, 0, 0.3737], ["Ba", "2a", 0.2425, 0.4498, 0.1268], ["Ba", "2a", 0.2627, 0.9813, 0.6913], ["Ba", "2a", 0.4414, 0.9503, 0.4047], ["W", "2a", 0.2269, 0.4748, 0.4112], ["N", "2a", 0.0573, 0.4343, 0.2955], ["N", "2a", 0.2117, 0.7242, 0.4992], ["N", "2a", 0.2411, 0.2389, 0.5101], ["N", "2a", 0.4101, 0.4961, 0.3374], ["I", "2a", 0.1214, 0.9494, 0.0843], ["I", "2a", 0.3747, 0.4887, 0.8477]], "relaxed_in": "r²SCAN+rVV10", "starting_structure": "a guess, made by putting other elements into another crystal's structure, and relaxing or resizing it with learned potentials"}, "values": {"sites": {"Ba1": {"Vzz_1e21_V_per_m2": -7.52, "asymmetry": 0.03, "isotope": "137Ba", "quadrupole_coupling_size_MHz": 42.9, "highest_NQR_line_MHz": 21.5}, "Ba2": {"Vzz_1e21_V_per_m2": -11.3, "asymmetry": 0.36, "isotope": "137Ba", "quadrupole_coupling_size_MHz": 64.3, "highest_NQR_line_MHz": 32.8}, "Ba3": {"Vzz_1e21_V_per_m2": -13.8, "asymmetry": 0.59, "isotope": "137Ba", "quadrupole_coupling_size_MHz": 79.0, "highest_NQR_line_MHz": 41.7}, "Ba4": {"Vzz_1e21_V_per_m2": 13.1, "asymmetry": 0.72, "isotope": "137Ba", "quadrupole_coupling_size_MHz": 74.7, "highest_NQR_line_MHz": 40.4}, "W": {"Vzz_1e21_V_per_m2": 9.89, "asymmetry": 0.75}, "N1": {"Vzz_1e21_V_per_m2": -2.59, "asymmetry": 0.53, "isotope": "14N", "quadrupole_coupling_size_MHz": 1.28, "highest_NQR_line_MHz": 1.13}, "N2": {"Vzz_1e21_V_per_m2": -1.83, "asymmetry": 0.36, "isotope": "14N", "quadrupole_coupling_size_MHz": 0.906, "highest_NQR_line_MHz": 0.762}, "N3": {"Vzz_1e21_V_per_m2": -2.26, "asymmetry": 0.13, "isotope": "14N", "quadrupole_coupling_size_MHz": 1.12, "highest_NQR_line_MHz": 0.875}, "N4": {"Vzz_1e21_V_per_m2": -2.41, "asymmetry": 0.89, "isotope": "14N", "quadrupole_coupling_size_MHz": 1.19, "highest_NQR_line_MHz": 1.16}, "I1": {"Vzz_1e21_V_per_m2": 7.44, "asymmetry": 0.18, "Vzz_axis": "at 78° to its shortest bond (to Ba)", "isotope": "127I", "quadrupole_coupling_size_MHz": 124, "highest_NQR_line_MHz": 36.9}, "I2": {"Vzz_1e21_V_per_m2": -5.31, "asymmetry": 0.6, "Vzz_axis": "at 46° to its shortest bond (to Ba)", "isotope": "127I", "quadrupole_coupling_size_MHz": 88.3, "highest_NQR_line_MHz": 24.9}}}, "ground_state": {"method": "r²SCAN+rVV10", "program": "dft", "energy_above_hull_meV_per_atom": 0, "magnetic_order": "none"}, "notes_on_the_results": {"notes": ["By Löwdin's projections, I1's p orbital along the axis of Vzz holds 1.76 electrons, and the two across it 1.79 each on average; I2's p orbital along the axis of Vzz holds 1.80 electrons, and the two across it 1.78 each on average. These counts move charge from anions to cations, so they compare only between sites with like neighbours, and to about 0.03 electron. In our tests an imbalance of under 0.2 electron followed the gradient poorly.", "Where the asymmetry is near 1, Vzz's sign and axis say little."]}, "run_times": {"this_property": ["r²SCAN+rVV10 single point with electric field gradients (22 atoms, 72 k-points): 44 s on 16 vCPUs (Intel Xeon).", "r²SCAN+rVV10 single point (22 atoms, 72 k-points): 61 s on 16 vCPUs (Intel Xeon).", "Together these used 28 vCPU-minutes."]}}